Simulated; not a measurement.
{"formula": "MnZrSe3", "space_group": "P2_1/m", "property": "magnetic ordering temperature, exchange couplings and magnons", "method": {"name": "r²SCAN linear response, with a classical Monte Carlo", "program": "The DFT code and UppASD 6.0.2"}, "notes": ["These values belong to the calculated collinear order, which may well not be the real one, and another order would have others.", "The spins are turned slightly, with all the electrons free to relax, and the energy is mapped on E = −Σ J e·e over pairs of unit vectors, so a positive J favours parallel spins.", "The model leaves out anisotropy, which can hold a collinear order against a small gain.", "The Curie–Weiss temperature is much rougher than an ordering temperature, and can have the wrong sign where couplings compete.", "A coupling's neighbours are the number of such pairs that an atom of its first site has, on average.", "With the same couplings, quantum spins S would have mean-field and Curie–Weiss temperatures (S + 1)/S times as large as these classical ones.", "The remaining notes are on the crystal's structure and ground state.", "A non-collinear magnetic order, of which none was calculated, may be lower.", "Without a U, the gap in r²SCAN+rVV10 of a compound with moments on an open d shell can be several times too narrow.", "r²SCAN+rVV10 can choose the wrong magnetic order, or give one to a crystal that really has none."], "caution": "Some of these results are doubtful; see the notes after them.", "values": {"neel_temperature_K": null, "mean_field_temperature_K": null, "curie_weiss_temperature_K": -283, "model_keeps_the_order": false, "magnon_bandwidth_meV": null, "mean_spins_with_what_they_induce_μB": {"Mn": 4.93}, "chief_couplings": [{"pair": "Mn–Mn", "distance_Å": 3.43, "neighbours": 2, "spins": "opposed", "J_meV": -21.8}, {"pair": "Mn–Mn", "distance_Å": 3.81, "neighbours": 2, "spins": "parallel", "J_meV": -8.3}, {"pair": "Mn–Mn", "distance_Å": 4.32, "neighbours": 2, "spins": "opposed", "J_meV": -2.7}, {"pair": "Mn–Mn", "distance_Å": 6.39, "neighbours": 2, "spins": "opposed", "J_meV": -1.1}, {"pair": "Mn–Mn", "distance_Å": 7.68, "neighbours": 4, "spins": "parallel", "J_meV": -0.7}, {"pair": "Mn–Mn", "distance_Å": 11.36, "neighbours": 2, "spins": "opposed", "J_meV": -0.6}]}, "structure": {"cell": {"a": 6.672, "b": 3.812, "c": 9.355, "beta": 101.24}, "sites": [["Mn", "2e", 0.2052, 0.25, 0.4767], ["Zr", "2e", 0.358, 0.25, 0.8348], ["Se", "2e", -0.0184, 0.25, 0.6782], ["Se", "2e", 0.5347, 0.25, 0.3462], ["Se", "2e", 0.7429, 0.25, -0.007]], "relaxed_in": "r²SCAN+rVV10", "starting_structure": "a calculated one from the Alexandria database"}, "ground_state": {"method": "r²SCAN+rVV10", "program": "dft", "energy_above_hull_meV_per_atom": 39, "magnetic_order": "antiferromagnetic"}, "notes_on_the_results": {"notes": ["In this calculation it is an insulator, with a gap of 0.36 eV. That is judged on a k-mesh, between whose points so narrow a gap may close.", "All of one atom's couplings add up to: Mn +33.1 meV. In such a sum each counts as positive where it favours this order. The model fades them out between 7 and 14 Å, and each sum is of the faded ones, though the chief couplings are given whole. In the model, parallel spins lie 53 meV per spin above this order, with the structure held.", "Cooled in UppASD, the model ends in a spiral or canted state, 0.91 meV per spin below this order. That gain is 5.2% of the cooled state's energy. In that state the Mn–Mn pairs at 3.43 Å that are opposed in this order have a mean cosine of −0.73, and the Mn–Mn pairs at 3.81 Å that are parallel in this order have a mean cosine of +0.06.", "In a classical Monte Carlo (UppASD) the cooled state orders at 22 K, against 135 K in mean field. Since that state isn't the collinear order that was calculated, neither of its temperatures is given as a value. Couplings from small turns may not hold so far from the calculated order, so they suggest only that turning some spins would lower it. In one direction its order has next to no stiffness, since its layers or chains are hardly coupled or since couplings cancel, and a lone layer or chain of such spins never quite orders. So the Monte Carlo's figure is only an estimate: the temperature at which the order spreads across the finite sample that was simulated, or across one of its layers. Whether and where the real crystal orders would depend on its anisotropy and on quantum fluctuations, which are left out.", "The response is on a k-mesh of 120 points, with a smearing of 0.05 eV.", "For Cr, Mn, Fe and Ni, r²SCAN's couplings are usually too strong (judging by Alaei et al., arXiv:2504.15764). Classical spins order too low, which partly hides that in the temperature.", "The remaining notes are on the crystal's structure and ground state.", "The crystal's relaxation moved far from the starting structure."]}, "run_times": {"this_property": ["r²SCAN single point (10 atoms, 60 k-points, spin-polarised, light settings): 16 s on 4 vCPUs (AMD EPYC).", "r²SCAN single point with exchange couplings (10 atoms, 120 k-points, spin-polarised): 5.6 min on 16 vCPUs (Intel Xeon).", "UppASD, classical Heisenberg Monte Carlo temperature scan with the model's ground state (2 spins and 104 couplings per cell, supercells of some thousands of spins): 2.9 min on 2 vCPUs (AMD EPYC).", "Together these used 97 vCPU-minutes."]}}